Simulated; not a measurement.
{"property": "segregation of a dopant, solute or vacancy to a planar fault", "host": "Zr", "host_structure": "hcp", "fault": "I2 stacking fault on (0 0 0 1)", "guest": "Te on a site of Zr", "series": ["Guests on sites of Zr at the I2 stacking fault on (0 0 0 1) in hcp Zr"], "definition": "A segregation energy is that of the cell with the guest at a site, less that with it at the reference, 11.6 Å from the fault's middle. A negative one means that the fault binds the guest.", "method": "r²SCAN, with plane waves and PAW, in a fixed periodic cell of 120 sites, in which the faults lie 26 Å apart and the guest 11.2 Å from its images. The learned potential PET-MAD, which knows no charge, relaxed 12 starts, with the guest or its neighbours pushed off each site. r²SCAN relaxed every atom, from each ideal site, keeping each start's symmetry. The plane waves faded out smoothly about a cutoff of 300 eV, with Gaussian smearing of 0.2 eV, and energies are taken to zero width. It was relaxed on 3×3×1 k-points, and its energy is on 6×6×2. The DFT code's search for lower electronic states ran on each final structure, on the coarser mesh, and included magnetic ones. PBEsol and RPBE repeated the main sites as single points on r²SCAN's structures, at 300 and 300 eV. The structures were scaled by 0.986 for PBEsol and 1.007 for RPBE, which brings the pure host to that functional's own volume. There is no spin–orbit coupling, and no vibration or temperature. Neighbours are listed out to 3.89 Å, or to 1.22 times the nearest one's distance if that is more.", "known_errors": "No segregation energy has been checked directly. The changes that they imply in an intrinsic fault's energy missed their check against four measured alloys of Cu and Ag, with 5 to 10% of solute: all fell, as measured, but the median error was 75% (8 mJ/m²), and the three of Cu fell too far. Wider or longer cells, or denser k-meshes, moved the energies of ten substitutional solutes in nonmagnetic elemental metals by 0.005 eV (5%) on average, and at most by 0.02. Larger cells weren't tried in compounds. A search with three times the starts and no symmetry changed one of 13 cases drawn at random, none of them an interstitial, by over 0.01 eV. That was Ni in TiN, by 0.06, which can leave its site in several directions. A metal's expansion is an estimate, corrected by the finer mesh's stress and a guessed stiffness, and can differ by 0.05 Å from its relaxed structure's.", "segregation_energy_on_the_site_nearest_the_fault's_middle_eV": {"r2SCAN": -0.544, "PBEsol": -0.408, "RPBE": -0.454}, "agreement": "The methods agree on the sign. They span 0.136, or 29% of their mean size.", "sites": [{"height_ang": -1.29, "segregation_energy_eV": {"r2SCAN": -0.544, "PBEsol": -0.408, "RPBE": -0.454}, "r2SCAN": {"without_the_guest": {"stacking": "cubic", "neighbours_ang": "6 Zr at 3.195, 6 Zr at 3.245"}, "neighbours_ang": "2 Zr at 3.152, 1 Zr at 3.158, 3 Zr at 3.179, 4 Zr at 3.198, 2 Zr at 3.201", "move_off_the_site_ang": 0.03, "segregation_on_the_coarser_mesh_eV": -0.626}}, {"height_ang": -3.88, "segregation_energy_eV": {"r2SCAN": -0.264, "PBEsol": -0.157, "RPBE": -0.203}, "r2SCAN": {"without_the_guest": {"stacking": "hexagonal", "neighbours_ang": "6 Zr at 3.195, 6 Zr at 3.245"}, "neighbours_ang": "3 Zr at 3.158, 2 Zr at 3.188, 1 Zr at 3.194, 6 Zr at 3.235", "move_off_the_site_ang": 0.03, "segregation_on_the_coarser_mesh_eV": -0.324}}, {"height_ang": -9.04, "segregation_energy_eV": {"r2SCAN": 0.012}, "r2SCAN": {"without_the_guest": {"stacking": "hexagonal", "neighbours_ang": "6 Zr at 3.185, 6 Zr at 3.245"}, "neighbours_ang": "6 Zr at 3.170, 6 Zr at 3.209", "move_off_the_site_ang": 0.0, "segregation_on_the_coarser_mesh_eV": -0.002}}, {"height_ang": -11.62, "role": "the reference", "stands_at_eV": 0.0, "r2SCAN": {"without_the_guest": {"stacking": "hexagonal", "neighbours_ang": "6 Zr at 3.187, 6 Zr at 3.245"}, "neighbours_ang": "6 Zr at 3.173, 6 Zr at 3.209", "move_off_the_site_ang": 0.0}}], "change_in_the_fault's_energy_for_each_percent_of_those_sites_mJ_per_m2": {"about": "It's an estimate for dilute guests spread at random, with no segregation. One part sums the energies on the 4 atomic planes of Zr nearest the fault, and is uncertain by about 0.8, from the reference alone. The other is from the clean fault's energies in the DFT code under biaxial strains of ±2%, as each per cent changes the lattice by −0.065%, taken as alike along all axes.", "r2SCAN": -28.9, "its_parts": {"from_the_sites": -28.4, "from_the_lattice": -0.5}}, "relaxation_volume_at_the_reference_from_the_cell's_pressure_r2SCAN_ang3": -4.6, "clean_fault_r2SCAN": {"energy_mJ_per_m2": 286, "expansion_along_the_normal_ang": 0.04, "volume_for_each_site_ang3": 23.54}, "perfect_crystal_r2SCAN": {"space_group": "P6_3/mmc (194)", "unstrained_cell_to_which_the_indices_refer": {"a_ang": 3.245, "b_ang": 3.245, "c_ang": 5.155, "alpha": 90.0, "beta": 90.0, "gamma": 120.0}, "bulk_modulus_at_fixed_shape_and_sites_GPa": 95}, "structures_r2SCAN": {"about": "The atoms are those nearest the guest, in Å from it, with z along the fault's normal.", "cell_ang": [[9.734, -5.62, 0.0], [0.0, 11.24, 0.0], [-1.622, -0.937, 25.819]], "at_a_height_of_-1.29_ang": ["Te 0.000 0.000 0.000", "Zr 0.007 -1.855 2.548", "Zr -1.604 0.933 2.548", "Zr 1.615 0.933 2.548", "Zr 1.594 -0.923 -2.590", "Zr -0.002 1.842 -2.590", "Zr -1.599 -0.923 -2.590", "Zr 1.599 2.767 -0.028", "Zr 3.196 0.002 -0.028", "Zr -1.598 -2.771 -0.025", "Zr -3.199 0.002 -0.025", "Zr 1.596 -2.774 -0.028", "Zr -1.604 2.769 -0.028", "Zr -3.290 -1.900 2.591", "Zr 3.305 -1.898 2.589", "Zr 0.009 3.811 2.589", "Zr 3.283 1.895 -2.640", "Zr -0.002 -3.790 -2.641", "Zr -3.283 1.893 -2.641", "Zr 0.003 0.002 -5.169", "Zr -1.611 -0.930 5.138", "Zr 1.627 -0.932 5.137", "Zr 0.006 1.875 5.137", "Zr -1.622 -4.649 2.551", "Zr -4.837 0.920 2.551", "Zr 1.638 -4.648 2.552", "Zr -3.207 3.743 2.552", "Zr 4.837 -0.926 -2.609", "Zr 1.616 4.652 -2.609", "Zr 3.218 -3.732 -2.610"], "at_the_reference": ["Te 0.000 0.000 0.000", "Zr -1.600 -0.924 -2.578", "Zr -1.603 -0.926 2.577", "Zr 1.601 -0.924 -2.578", "Zr 0.001 1.849 -2.578", "Zr 1.601 -0.925 2.579", "Zr -0.001 1.849 2.579", "Zr -1.573 -2.797 -0.001", "Zr 1.574 -2.796 0.000", "Zr -3.209 0.037 -0.001", "Zr -1.634 2.762 0.000", "Zr 1.636 2.762 0.000", "Zr 3.210 0.036 0.000", "Zr 0.000 -3.799 -2.600", "Zr -3.290 1.900 -2.600", "Zr 3.292 1.901 -2.600", "Zr 0.000 -3.801 2.603", "Zr -3.292 1.900 2.603", "Zr 3.292 1.901 2.603", "Zr 0.000 0.000 5.141", "Zr 0.004 0.002 -5.148", "Zr 3.204 -3.727 -2.570", "Zr -1.625 4.638 -2.570", "Zr -4.830 -0.912 2.572", "Zr -3.205 -3.727 2.572", "Zr 3.205 -3.726 2.572", "Zr 4.829 -0.912 -2.571", "Zr -1.625 4.638 2.572", "Zr 1.625 4.638 -2.571", "Zr -4.839 -2.794 -0.001"]}, "run_times": ["r²SCAN relaxation of the perfect crystal, in the DFT code (2 atoms): 15 s on 8 vCPUs (AMD EPYC).", "r²SCAN relaxation of a fault, with single points of it and of the perfect crystal, in the DFT code (10 atoms): 122 s on 16 vCPUs (AMD EPYC).", "a search of a guest's sites and forms on the learned potential PET-MAD (120 atoms): 28 s on 16 vCPUs (AMD EPYC).", "r²SCAN runs of the wide cell without a guest, in the DFT code, 2 runs (120 atoms): 130 to 317 s each on 16 vCPUs (AMD EPYC 9755, Intel Xeon).", "r²SCAN relaxation and single point of a guest at one site, in the DFT code, 4 runs (120 atoms): 855 to 1,275 s each on 16 vCPUs (AMD EPYC 9755, Intel Xeon).", "PBEsol search for the perfect crystal's volume, in the DFT code (2 atoms): 27 s on 8 vCPUs (Intel Xeon).", "PBEsol single points on r²SCAN's structures, in the DFT code, 3 runs (120 atoms): 510 to 588 s each on 16 vCPUs (AMD EPYC 9755).", "RPBE search for the perfect crystal's volume, in the DFT code (2 atoms): 25 s on 8 vCPUs (Intel Xeon).", "RPBE single points on r²SCAN's structures, in the DFT code, 3 runs (120 atoms): 543 to 607 s each on 16 vCPUs (AMD EPYC 9755, Intel Xeon 6975P-C)."]}